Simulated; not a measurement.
{"formula": "TiNbPd4", "space_group": "Pmmm", "property": "optical response and colour of a metal", "method": {"name": "r²SCAN", "program": "dft", "known_error": "In our tests on 21 metals, its reflectance near 633 nm missed the measured one by 4 percentage points in the median, but by 19 to 28 in copper, TiN and AuAl₂, and in an earlier test by 38 in VN."}, "notes": ["The spectrum is that of independent particles, without local fields or spin–orbit coupling. The free electrons' damping isn't calculated, but taken as 0.1 eV. The transitions between bands are smeared by 0.1 eV, and their lifetimes, which would smooth peaks and dips, are left out.", "A reflectance is a flat surface's at normal incidence, and the colour is that of its mirror reflection in daylight. They and ε are means over polarisations. The film is free-standing and has that mean ε, and the sunlight is AM1.5G. The sphere is far smaller than the wavelength, and a value for a range is a mean over photon energy. The dip is the lowest clear local minimum from 390 to 750 nm, and its place is only rough.", "The lowest plasmon is taken as the first energy at which ε₁ rises through zero with an ε₂ under 2, or under 5 if that zero is sharp. The strongest peak of energy loss can lie far higher. Over 8 eV ε₁ often grazes zero, so the plasmon can be many eV wide, and another zero could have counted. Its energy hasn't been tested against measurement."], "values": {"unscreened_plasma_energy_of_free_electrons_eV": 4.74, "least_unscreened_plasma_energy_over_polarisations_eV": 3.26, "polarisation_of_plasmon_and_onset": "along a", "lowest_plasmon_eV": 10.27, "interband_onset_eV": null, "reflectance_percent": {"450 nm": 52, "550 nm": 49, "633 nm": 51, "650 nm": 52}, "permittivity_at_633_nm": {"ε1": 5.8, "ε2": 22}, "dip_in_reflectance": {"wavelength_nm": 570, "reflectance_percent": 49}, "interband_ε2": {"0.5 eV": 46, "0.75 eV": 36, "1 eV": 30, "1.25 eV": 25, "1.5 eV": 19, "2 eV": 21, "3 eV": 28, "5 eV": 8.9}, "colour_CIELAB": {"L*": 76, "a*": 1, "b*": -2, "C*": 2}, "sunlight_absorbed_by_an_opaque_piece_percent": 43, "daylight_through_a_10_nm_film_percent": 21, "width_of_hyperbolic_range_eV": 0.0, "absorption_of_a_small_sphere_in_water_um2_per_um3": {"400 to 700 nm": 9.3, "700 to 1350 nm": 5.0}, "mean_interband_ε2_from_800_to_2500_nm": 30}, "structure": {"cell": {"a": 2.902, "b": 3.744, "c": 8.482}, "sites": [["Ti", "1a", 0, 0, 0], ["Nb", "1h", 0.5, 0.5, 0.5], ["Pd", "2q", 0, 0, 0.3337], ["Pd", "2t", 0.5, 0.5, 0.1609]], "relaxed_in": "r²SCAN", "starting_structure": "a calculated one from the Alexandria database"}, "ground_state": {"method": "r²SCAN", "program": "dft", "energy_above_hull_meV_per_atom": 26, "magnetic_order": "none"}, "notes_on_the_results": {"notes": ["The free electrons' plasma energy is 4.74 eV (5.4 along a, 5.3 along b and 3.3 along c). The plasmon is given for light polarised along a, where the crystal conducts best. That polarisation's ε₁ first rises through zero at 1.48 eV, but with an ε₂ of 21 that is too damped to count as a plasmon. The lowest zero that is sharp, or has little loss, is the plasmon at 10.27 eV.", "Up to 8 eV, the mean ε₂ of the transitions between bands has a local peak of 29 at 3.2 eV. For light polarised along a, the ε₂ of the transitions between bands is already over 1 at 0.3 eV, the lowest energy that is looked at, so no onset is given. A clear window, in which it stays under 1 just above the plasmon, is looked for only where the plasmon lies under 5 eV.", "At 633 nm, depending on the polarisation, it reflects 52% along a, 47% along b and 54% along c, a contrast of 7 points.", "The absorption of a small sphere of it in water has no strong, clear peak between 0.5 and 5 eV, but rises to 54 μm² per μm³ by 5 eV. The sphere's plasmon needs ε₁ near −3.5 and a small ε₂.", "From 0.93 eV to 1.72 eV, ε₁ is negative for one polarisation and positive for another, and that is the widest of several such stretches. But to count as hyperbolic it has to be larger in size than ε₂ in both, and no such range is 0.05 eV wide. Within that stretch it comes nearest at 1.28 eV, where ε is −13 + 29i along a, −8.1 + 30i along b and 12 + 15i along c."]}, "run_times": {"this_property": ["r²SCAN single point with independent-particle optics (6 atoms, 648 k-points, 324-point k-mesh for the optics, 110 bands, k·p interpolation between the k-points): 90 s on 4 vCPUs (AMD EPYC)."]}}